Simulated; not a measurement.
{"formula": "In2AlN3", "space_group": "Cmc2_1", "property": "second-order optical susceptibility", "method": {"name": "r²SCAN perturbation theory to third order, for the electrons at low frequency with the ions held", "program": "The DFT code, with our own scripts for the figures over directions", "known_error": "In our tests on CdTe, ZnGeP₂, GaAs and ZnO, whose gaps in r²SCAN are under 1.5 eV, the largest entries were 1.2, 1.2, 1.35 and 3.2 times those measured with infrared light (ZnO's by Zu et al., arXiv:2304.14532), and a smaller entry was far rougher."}, "notes": ["The response has local fields but no excitons, and keeps r²SCAN's own gap, which is about 1.4 eV on its k-mesh, though a mesh can miss the band edges.", "d is half of χ⁽²⁾, in Voigt's notation with x, y and z along a, b and c. Symmetry, and Kleinman's at low frequency, gives the entries that aren't listed, and all change sign in the inverted crystal.", "A powder's d is Kurtz and Perry's root mean square over orientations, which ignores phase matching. The largest d is a size, without its sign.", "Miller's ratio is the powder's d over the cube of the mean linear susceptibility.", "The remaining notes are on the crystal's structure and ground state.", "The gap in r²SCAN is typically 20 to 30% too narrow, by our tests."], "values": {"powder_d_pm_per_V": 2.79, "largest_d_with_pump_and_harmonic_polarised_alike_pm_per_V": 5.37, "light_polarised_for_that_d": "along c", "d_pm_per_V": {"d33": 5.37, "d31": -2.31, "d32": 1.72}, "refractive_indices_for_light_polarised": {"along a": 2.459, "along b": 2.462, "along c": 2.48}, "miller_ratio_pm_per_V": 0.021}, "structure": {"cell": {"a": 10.206, "b": 5.874, "c": 5.442}, "sites": [["In", "8b", 0.1619, 0.1736, 0], ["Al", "4a", 0, 0.341, 0.4976], ["N", "4a", 0, 0.3681, 0.1487], ["N", "8b", 0.1512, 0.1817, 0.601]], "relaxed_in": "r²SCAN", "starting_structure": "a calculated one from the Alexandria database"}, "ground_state": {"method": "r²SCAN", "program": "dft", "energy_above_hull_meV_per_atom": 12, "magnetic_order": "none"}, "run_times": {"this_property": ["r²SCAN DFPT Raman tensors and χ⁽²⁾ with their ground state (12 atoms, 80 k-points, 392-point k-mesh for the density and further k-points of its own for the field's response): 7.5 min on 16 vCPUs (AMD EPYC)."]}}